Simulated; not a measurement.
{"formula": "SrCrF4", "space_group": "I4/mcm", "property": "electric field gradients and quadrupole couplings", "method": {"name": "r²SCAN+U (U = 1 eV on Cr)", "program": "dft", "known_error": "In our tests on 74 crystals, none a known magnet or with a U, 83 quadrupole couplings lay typically 10% from the measured ones, but small ones can be far off, and in four salts with nearly degenerate d orbitals Fe's Mössbauer splittings were mostly 1.6 to 3 times too large."}, "notes": ["The gradients are for atoms at rest. Vzz is the tensor's principal value of largest size. A coupling is the size of eQVzz/h, for the isotope's tabulated quadrupole moment Q (Stone, IAEA, INDC(NDS)-0833, 2021).", "The gradients are those of the magnetic state, whose order, uneven filling of the orbitals or slight distortion can give a site a gradient or an asymmetry that the structure's symmetry forbids. Where it makes a site's atoms differ, the largest is given. An NQR line leaves out the hyperfine field of that order, which would split it.", "The remaining notes are on the crystal's structure and ground state.", "In our tests on five chlorides and bromides, the gap in r²SCAN with a U was up to 1.5 eV too narrow. We have tested no fluoride, whose gap may be several eV too narrow.", "r²SCAN+U can choose the wrong magnetic order, or give one to a crystal that really has none."], "caution": "The crystal's structure or ground state is in some doubt; see the notes after the results.", "structure": {"cell": {"a": 5.688, "c": 10.876}, "sites": [["Sr", "4a", 0, 0, 0.25], ["Cr", "4d", 0, 0.5, 0], ["F", "16l", 0.176, 0.676, 0.126]], "relaxed_in": "r²SCAN+U (U = 1 eV on Cr)", "starting_structure": "a measured one from the Crystallography Open Database"}, "values": {"sites": {"Sr": {"Vzz_1e21_V_per_m2": 2.95, "asymmetry": 0.0, "isotope": "87Sr", "quadrupole_coupling_size_MHz": 21.8, "highest_NQR_line_MHz": 3.63}, "Cr": {"Vzz_1e21_V_per_m2": 0.9, "asymmetry": 0.69, "Vzz_axis": "at right angles to c", "isotope": "53Cr", "quadrupole_coupling_size_MHz": 3.26, "highest_NQR_line_MHz": 1.75}, "F": {"Vzz_1e21_V_per_m2": 5.14, "asymmetry": 0.37}}}, "ground_state": {"method": "r²SCAN+U", "program": "dft", "energy_above_hull_meV_per_atom": 0, "magnetic_order": "ferromagnetic", "kind_of_order_is_decided_in_this_method": false}, "notes_on_the_results": {"notes": ["By Löwdin's projections, Cr's d orbitals hold 4.40 electrons, and dxy + dx²−y² − (dxz + dyz)/2 − dz² is −0.63, with z along the axis of Vzz. These counts move charge from anions to cations, so they compare only between sites with like neighbours, and to about 0.03 electron. A positive imbalance makes Vzz more positive, but uneven p orbitals, which aren't counted, often outweigh it.", "The remaining notes are on the crystal's structure and ground state.", "Learned potentials relaxed some other structures of this formula and put them higher, and DFT didn't calculate them, so one may still be lower.", "The lowest calculated mixture of competing phases rests on the fitted energy of Cr, with which that metal's compounds are usually off by 0.1 eV for each of its atoms, and seldom by over 0.3. Alloys and other metal-rich compounds of Cr are left out in r²SCAN+U, and one of them might lower the mixture.", "The magnetic order is undecided, since the lowest states are too close to rank with confidence.", "The gap depends on the order: in r²SCAN+U and on the same k-points, another state, with opposed spins and no net moment, has a gap that is 0.18 eV wider.", "The electrons with a U may settle in several states, and this is the lowest that a search found in this cell."]}, "run_times": {"this_property": ["r²SCAN+U single point with electric field gradients (12 atoms, 256 k-points, spin-polarised): 30 s on 4 vCPUs (AMD EPYC).", "r²SCAN+U single point (12 atoms, 256 k-points, spin-polarised): 37 s on 4 vCPUs (AMD EPYC).", "Together these used 4.5 vCPU-minutes."]}}